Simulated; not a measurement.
{"formula": "Fe4Ni3", "space_group": "P6/mmm", "property": "magnetic moments under pressure", "method": {"name": "r²SCAN, from cells of slightly less and more volume with the shape and atoms relaxed, at 0 K", "program": "dft", "known_error": "In our tests of r²SCAN on three strongly magnetic metals, the net moment's fall with pressure was within 12% of the measured one in two of them, but three times too small in YFe₂, and in 29 crystals whose d ln m/d ln V was 1 or more, another meta-GGA found no magnetic order in half, and typically differed by a factor of two in the rest."}, "notes": ["The remaining notes are on the crystal's structure and ground state.", "r²SCAN puts the magnetic metals Cr, Fe and Co too low in energy beside many of their compounds, so one that has been made can seem unstable, most of all where that element is among its competing phases.", "r²SCAN can give a metal moments that are too large, or that the real one lacks, and can choose the wrong order."], "caution": "The crystal's structure or ground state is in some doubt; see the notes after the results.", "values": {"log_moment_slope_with_log_volume": 0.4, "hydrostatic_bulk_modulus_GPa": 189}, "structure": {"cell": {"a": 4.565, "c": 4.488}, "sites": [["Fe", "2c", "1/3", "2/3", 0], ["Fe", "2e", 0, 0, 0.2448], ["Ni", "3g", 0.5, 0, 0.5]], "relaxed_in": "r²SCAN", "starting_structure": "a calculated one from the Alexandria database"}, "ground_state": {"method": "r²SCAN", "program": "dft", "energy_above_hull_meV_per_atom": 87, "magnetic_order": "ferromagnetic"}, "notes_on_the_results": {"notes": ["With 2% less and more volume (steps of 0.02 in ln V), and the shape and atoms relaxed, in the same magnetic order, the pressure changes by +3.94 and −3.60 GPa, which is a bulk modulus of 189 GPa. Each 1% of volume changes a by 0.33% and c by 0.34%.", "The integral of the spin density's size, which is 2.22 μB per atom, changes by −0.81% when squeezed and by +0.79% when stretched, so d ln m/d ln V is 0.40. The net moment changes by −0.082 and +0.077 μB per formula unit.", "The remaining notes are on the crystal's structure and ground state.", "Another structure of this formula, one from Alexandria in space group P-1, lies 58 meV per atom below the crystal."]}, "run_times": {"this_property": ["r²SCAN relaxation in a fixed cell, 5 runs (7 atoms, 11×11×11 k-mesh, spin-polarised): from 11 s (1 step) to 24 s (3 steps) on 16 vCPUs (Intel Xeon), summing to 77 s."]}}